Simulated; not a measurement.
{"formula": "LaPt6Ga4", "space_group": "P-6m2", "property": "plasma frequency and Fermi velocity", "method": {"name": "r²SCAN", "program": "The DFT code and BoltzTraP2 26.3.1", "known_error": "In our tests on 28 metals, its plasma frequencies missed the measured ones by 13% in the median and were mostly too high, most of all in the magnets Fe and FeSn, at 1.7 and 2.6 times the measured."}, "notes": ["BoltzTraP2 interpolated the bands from 629 irreducible k-points. The sums over the Fermi surface are at 300 K, without spin–orbit coupling. The plasma frequency is Drude's, unscreened. All electrons are taken to have one mean free path λ, which isn't calculated. Correlations that make electrons heavier are left out."], "structure": {"cell": {"a": 7.318, "c": 3.973}, "sites": [["La", "1a", 0, 0, 0], ["Pt", "3j", 0.5333, 0.4667, 0], ["Pt", "3k", 0.1982, 0.8018, 0.5], ["Ga", "1c", "1/3", "2/3", 0], ["Ga", "3k", 0.8003, 0.1997, 0.5]], "relaxed_in": "r²SCAN", "starting_structure": "a calculated one from the Alexandria database"}, "values": {"plasma_frequency_eV": 3.85, "rms_fermi_velocity_1e5_m_per_s": 4.54, "resistivity_times_mean_free_path_1e-16_ohm_m2": 16.5, "lowest_plasma_frequency_eV": 3.74, "highest_plasma_frequency_eV": 4.05, "resistivity_times_mean_free_path_along_best_axis_1e-16_ohm_m2": 14.0, "resistivity_times_mean_free_path_along_worst_axis_1e-16_ohm_m2": 18.2}, "ground_state": {"method": "r²SCAN", "program": "dft", "energy_above_hull_meV_per_atom": 0, "magnetic_order": "none"}, "notes_on_the_results": {"notes": ["The plasma frequency is 3.74 eV in the ab plane and 4.05 along c, with a root mean square of 3.85. On their own k-mesh, these sums have 0.46 states per eV and atom at the Fermi level.", "The resistivity times λ is 18.2 × 10⁻¹⁶ Ω m² in the ab plane and 14.0 along c, with a harmonic mean of 16.5."]}, "run_times": {"this_property": ["r²SCAN single point with band energies (11 atoms, 270 k-points, bands at 56 k-points): 26 s on 4 vCPUs (AMD EPYC).", "r²SCAN single point with band energies, 6 runs (11 atoms, 270 k-points): from 14 s (bands at 108 k-points) to 45 s (bands at 629 k-points) on 16 vCPUs (AMD EPYC), summing to 2.9 min.", "BoltzTraP2, band interpolation and Boltzmann transport, 4 runs (11 atoms, 5 bands): from 4 s (56 irreducible k-points) to 7 s (629 irreducible k-points) on 4 vCPUs (Intel Xeon), summing to 22 s.", "Together these used 49 vCPU-minutes."]}}